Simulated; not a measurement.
{"formula": "Sc4Ir7Si6", "space_group": "Im-3m", "property": "phonon-limited electrical resistivity", "method": {"name": "Harmonic phonons and their coupling to the electrons by linear response in PBEsol, with spin–orbit coupling, and then the Boltzmann equation, whose result our own script scales to the converged plasma energy", "program": "dft", "known_error": "In our tests on 16 heavy metals it gave 0.6 to 1.3 times the measured resistivities, and typically 0.85 times."}, "notes": ["The mesh of phonons stands for a supercell 14 Å wide. The electrons' smearing of 0.4 eV, with which the phonons were calculated, can hide a weak charge-density wave. For the sums over the Fermi surface, the phonons and their coupling were interpolated onto a much denser mesh.", "The wire is a square one along an edge of the cubic cell, whose walls scatter every electron diffusely. Wires in other directions may differ: in our two tests on cubic metals, they gave up to 7% more in NiAl, and about twice as much in ReO₃.", "The mean free path isn't scaled to the converged plasma energy, and its convergence with the mesh for the Fermi surface wasn't checked. With an eighth of the points on the mesh for the Fermi surface, the resistivity comes out within 1%, and the wire's differs by under 1%. The full mesh's density of states is within 3% of the converged one. The phonons' own mesh wasn't refined.", "In our tests on 19 superconductors, which were without spin–orbit coupling, λ in PBEsol missed the value inferred from experiment by a factor of 1.4 on average.", "It's in PBEsol since we don't run r²SCAN's linear response with spin–orbit coupling."], "caution": "Some of these results are doubtful; see the notes after them.", "structure": {"cell": {"a": 8.023}, "sites": [["Sc", "8c", 0.25, 0.25, 0.25], ["Ir", "2a", 0, 0, 0], ["Ir", "12d", 0.25, 0, 0.5], ["Si", "12e", 0.3181, 0, 0]], "relaxed_in": "r²SCAN", "starting_structure": "a calculated one from the Materials Project"}, "values": {"resistivity_300K_microohm_cm": 62, "resistivity_rise_300K_percent_per_K": 0.38, "resistivity_77K_microohm_cm": 8.1, "resistivity_of_8nm_wire_along_best_of_three_axes_300K_microohm_cm": 82, "current_weighted_mean_free_path_300K_nm": 4.1, "drude_lifetime_300K_fs": 13, "electronic_thermal_conductivity_by_wiedemann_franz_300K_W_per_m_K": 12, "plasma_energy_eV": 2.5, "root_mean_square_fermi_speed_1e6_m_per_s": 0.28, "states_of_both_spins_at_fermi_level_per_eV_per_atom": 0.45, "electron_phonon_coupling_lambda": 0.32, "transport_electron_phonon_coupling": 0.34, "phonon_energy_below_which_half_of_the_transport_coupling_lies_meV": 18, "phonon_energy_below_which_half_of_the_resistivity_at_77K_lies_meV": 16}, "ground_state": {"method": "r²SCAN", "program": "dft", "energy_above_hull_meV_per_atom": 0, "magnetic_order": "none"}, "notes_on_the_results": {"notes": ["The values aren't for the structure given, but for the one to which it relaxes again in PBEsol without spin–orbit coupling, where its volume is 1.5% smaller.", "In μΩ cm, the resistivity is 1207 times the transport coupling, λ_tr, over the square of the plasma energy in eV, times 0.93 for how fully 300 K excites the phonons, and times 1.00 for the rest: the current favours the states that scatter least, and the bands change within kT of the Fermi level. The rise with temperature and the value at 77 K are by Ziman's formula, which at 77 K lay 10 to 80% above the full Boltzmann equation in our tests."]}, "run_times": {"this_property": ["PBEsol single point, 2 runs (17 atoms): 9 s (32 k-points) and 11 s (7×7×7 k-mesh) on 4 vCPUs (AMD EPYC).", "PBEsol relaxation (17 atoms, 6×6×6 k-mesh, 5 steps): 20 s on 4 vCPUs (AMD EPYC).", "PBEsol+SOC DFPT electron–phonon coupling with its ground state, Boltzmann resistivity and Eliashberg equations (17 atoms, 4×4×4 k-mesh, 2×2×2 q-mesh, 12×12×12 fine k- and q-mesh): 49 min on 60 vCPUs (Intel Xeon).", "Together these used 50 vCPU-hours."]}}